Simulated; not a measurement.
{"formula": "ScZrTaO6", "space_group": "P4_2nm", "property": "electric field gradients and quadrupole couplings", "method": {"name": "r²SCAN", "program": "dft", "known_error": "In our tests on 74 crystals, 83 quadrupole couplings of various elements lay typically 10% from the measured ones, and within 25% four times in five, though small ones can be far off."}, "notes": ["The gradients are for atoms at rest. Vzz is the tensor's principal value of largest size. A coupling is the size of eQVzz/h, for the isotope's tabulated quadrupole moment Q (Stone, IAEA, INDC(NDS)-0833, 2021). A site's number counts its element's sites in the structure's order.", "Spin–orbit coupling is left out, which can move the gradients at and beside Ta. In our tests it moved some heavy elements' by next to nothing, and Bi's in Bi₂Se₃ by over half.", "The remaining notes are on the crystal's structure and ground state.", "In a wide-gap oxide of Ti, V, Nb, Ta, Mo or W, the gap in r²SCAN is typically 0 to 15% below the measured edge of absorption, by our tests."], "caution": "Some of these results are doubtful; see the notes after them.", "structure": {"cell": {"a": 4.799, "c": 9.518}, "sites": [["Sc", "2a", 0, 0, 0], ["Zr", "2a", 0, 0, 0.333], ["Ta", "2a", 0, 0, 0.6671], ["O", "4c", 0.1907, 0.1907, 0.5089], ["O", "4c", 0.1918, 0.1918, 0.8252], ["O", "4c", 0.205, 0.205, 0.1688]], "relaxed_in": "r²SCAN", "starting_structure": "a calculated one from the Alexandria database"}, "values": {"sites": {"Sc": {"Vzz_1e21_V_per_m2": 2.13, "asymmetry": 0.29, "Vzz_axis": "at right angles to c", "isotope": "45Sc", "quadrupole_coupling_size_MHz": 11.4, "highest_NQR_line_MHz": 2.41}, "Zr": {"Vzz_1e21_V_per_m2": 6.42, "asymmetry": 0.5, "isotope": "91Zr", "quadrupole_coupling_size_MHz": 27.3, "highest_NQR_line_MHz": 7.84}, "Ta": {"Vzz_1e21_V_per_m2": -15.9, "asymmetry": 0.61, "isotope": "181Ta", "quadrupole_coupling_size_MHz": 1220, "highest_NQR_line_MHz": 251}, "O1": {"Vzz_1e21_V_per_m2": -1.47, "asymmetry": 0.42, "isotope": "17O", "quadrupole_coupling_size_MHz": 0.908, "highest_NQR_line_MHz": 0.264}, "O2": {"Vzz_1e21_V_per_m2": -1.57, "asymmetry": 0.1, "isotope": "17O", "quadrupole_coupling_size_MHz": 0.971, "highest_NQR_line_MHz": 0.291}, "O3": {"Vzz_1e21_V_per_m2": 2.24, "asymmetry": 0.95, "isotope": "17O", "quadrupole_coupling_size_MHz": 1.39, "highest_NQR_line_MHz": 0.37}}}, "ground_state": {"method": "r²SCAN", "program": "dft", "energy_above_hull_meV_per_atom": 37, "magnetic_order": "none"}, "notes_on_the_results": {"notes": ["Where the asymmetry is near 1, Vzz's sign and axis say little."]}, "run_times": {"this_property": ["r²SCAN single point with electric field gradients (18 atoms, 192 k-points): 20 s on 4 vCPUs (AMD EPYC)."]}}